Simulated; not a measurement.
{"formula": "KSF5", "space_group": "Cc", "property": "effective masses", "method": {"name": "r²SCAN without spin–orbit coupling or phonons, as the bare bands' conductivity masses, averaged over each edge's carriers at 300 K", "program": "The DFT code and BoltzTraP2 26.3.1"}, "notes": ["A carrier's mass is the harmonic mean over directions.", "The distance to the next band is the least at one k-point, among the states within 0.1 eV of the edge.", "Coordinates of k are in the reciprocal axes of the conventional cell.", "The remaining notes are on the crystal's structure and ground state.", "The gap of a halide in r²SCAN is typically 25 to 35% too narrow, by our tests."], "caution": "Some of these results are doubtful; see the notes after them.", "structure": {"cell": {"a": 8.011, "b": 6.029, "c": 9.327, "beta": 106.54}, "sites": [["K", "4a", 0, 0.0479, 0], ["S", "4a", 0.0089, 0.4971, 0.2424], ["F", "4a", 0.0818, 0.2296, 0.299], ["F", "4a", 0.1734, 0.3912, 0.8914], ["F", "4a", 0.3237, 0.1208, 0.6171], ["F", "4a", 0.402, 0.0214, 0.8614], ["F", "4a", 0.4157, 0.263, 0.2055]], "relaxed_in": "r²SCAN", "starting_structure": "a calculated one from the Alexandria database"}, "values": {"electron_mass_mₑ": 6.2, "electron_masses_by_direction_mₑ": {"at 3° from [10−1]": 3.7, "along b": 7.9, "at 12° from [101]": 12}, "electron_density_of_states_mass_mₑ": 5.9, "effective_density_of_conduction_states_at_300_K_per_cm3": 3.6e+20, "conduction_bottom_at": "Γ", "distance_to_the_next_conduction_band_eV": 0.0, "hole_mass_mₑ": 13, "hole_masses_by_direction_mₑ": {"at 19° from [10−1]": 10, "at 10° from [101]": 15, "along b": 17}, "hole_density_of_states_mass_mₑ": 26, "effective_density_of_valence_states_at_300_K_per_cm3": 3.3e+21, "valence_top_at": "near k = (0.05, 0.64, 0.05)", "distance_to_the_next_valence_band_eV": 0.0}, "ground_state": {"method": "r²SCAN", "program": "dft", "energy_above_hull_meV_per_atom": 9, "magnetic_order": "none"}, "notes_on_the_results": {"notes": ["The remaining notes are on the crystal's structure and ground state.", "The crystal lies 9 meV per atom above another structure of this formula, one built by analogy with a form of RbSF₅, in space group Pnma."], "on_the_method": {"known_error": "We have no test on bands as narrow as its electrons' and holes', whose masses depend strongly on the functional, and whose real carriers often hop as small polarons."}}, "run_times": {"this_property": ["r²SCAN single point with band energies, 5 runs (14 atoms, 48 k-points): from 6 s (bands at 78 k-points) to 16 s (bands at 320 k-points) on 16 vCPUs (AMD EPYC), summing to 63 s.", "r²SCAN single point with band energies (14 atoms, 48 k-points, bands at 1 k-point): 6 s on 4 vCPUs (AMD EPYC).", "BoltzTraP2, band interpolation and Boltzmann transport (14 atoms, 4 bands, 554 irreducible k-points): 5 s on 4 vCPUs (Intel Xeon).", "Together these used 18 vCPU-minutes."]}}